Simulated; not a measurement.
{"subject": "GaN with Cl on 6.25% of the N sites (2.7×10²¹ cm⁻³)", "series": ["Dopants on 6.25% of the N sites of GaN (2.7×10²¹ cm⁻³)", "Cl on N in GaN"], "host": {"name": "GaN", "space_group": "P6_3mc", "conventional_vectors_ang": {"a": [1.592, 2.757, 0.0], "b": [1.592, -2.757, 0.0], "c": [0.0, 0.0, -5.184]}, "about": "Its lattice was relaxed beforehand in our DFT code, with r²SCAN.", "conduction_edge_at": "Γ", "valence_edge_at": "Γ"}, "cell": {"about": "One neutral dopant in a periodic cell with the undoped lattice, so the dopants form an ordered array, all of them substitutional, with no pairs, clusters or compensating defects. It doesn't show whether so much can be dissolved, or how much of it would be active in a real sample. In particular, one neutral dopant can't form a negative DX centre by taking another's electron.", "formula": "Ga16N15Cl", "nearest_dopants_apart_ang": 6.4, "vectors_ang": [[3.184, -5.515, 0.0], [-3.184, -5.515, 0.0], [0.0, 0.0, -10.369]]}, "structure": {"method": "r²SCAN in VASP 6.6.1 (our patched build), on a k-mesh of 4×4×4, shifted off Γ, with our own optimiser. PBEsol first relaxed 6 starts with no symmetry in a cell of 72 atoms: the dopant on its site, with its neighbours moved out or in, with a bond broken in either of two ways, and shaken. r²SCAN then relaxed the lowest few there, each with the symmetry that it nearly had, and the best once more with no symmetry and a bond stretched. That search was repeated in a cell of 32 atoms, where free electrons cost more, and its best form, if new, was tried too. The lowest, and up to five others that might be lower at this concentration, were then relaxed in this cell. A form with less symmetry is taken only if it's lower by about 0.03 eV. In r²SCAN, a dopant whose valence differs from the replaced atom's began with a moment, and unless one is given lost it, or was lower without it. A hybrid's own relaxation, which wasn't run, might trap a carrier that this leaves free.", "known_error": "The search can miss a lower form for a dopant with two or more spare electrons. ", "site": "N site, beside 4 Ga", "point_group": "3m", "keeps_the_site's_symmetry": true, "dopant's_move_ang": 0.03, "bonds_ang": ["Ga 2.340", "Ga 2.430", "Ga 2.430", "Ga 2.430"], "the_replaced_atom's_bonds_ang": ["Ga 1.946", "Ga 1.946", "Ga 1.946", "Ga 1.954"], "atoms_near_the_dopant_ang": ["Cl 0.000 0.000 0.000", "Ga 0.000 0.000 -2.340", "Ga 0.000 2.290 0.815", "Ga -1.983 -1.145 0.815", "Ga 1.983 -1.145 0.815"], "notes": ["The dopant's neighbours lie only 2.40 Å from the next dopant's, so this structure and its levels may be peculiar to this array."]}, "lattice_strain": {"method": "r²SCAN in VASP 6.6.1 (our patched build): the doped cell's stress, less the undoped cell's and corrected for the plane waves' cutoff and the forces left on its atoms, over the host's stiffness. This is the strain that would free the cell, to first order, averaged over the dopant's orientations. It includes the free carriers' own effect. The bands below are at the undoped lattice, and the gap's further change is the undoped host's under this strain, in r²SCAN.", "known_error": "Against measured lattices, for 17 dopants in Si, Ge, diamond, GaAs, GaSb and two oxides, the median error in the strain over the dopants' density was 0.25 Å³, or 9%, with every sign right, which passed our check. In those oxides, Nb's in SrTiO₃ was 1% too large, and Sn's in In₂O₃ 37% too small. It has no layered host.", "mean_linear_strain_percent": 1.628, "by_axis_percent": {"across c": 1.419, "along c": 2.045}, "linear_strain_over_the_dopants'_density_ang3": 5.93, "gap's_further_change_eV": -0.36}, "bands": {"method": "Each method is a self-consistent run in VASP 6.6.1 (our patched build) on the structure above, with a Gaussian smearing of 0.08 eV and no spin–orbit coupling. Our own script unfolds its orbitals by projecting them on the host's Bloch states. A doped cell's band edge is where most of the weight of the host's edge state has gone, so the dopant's own states may lie in the gap beyond it. Where the dopant splits degenerate states, an edge or valley is the mean of those that fold onto one k-point of the cell. Changes are from the same cell with no dopant, and an edge's own shift is against the mean potential at the cores of the host's atoms beyond the dopant's neighbours. A share on an atom is that of the weight within all the atoms' spheres. Carriers count as free where over half of their orbital (or 35%, if that gives a whole number of them) lies on the host's few states nearest the edge, or nearly all on its nearest dozen, and the edge itself holds some. Two filled orbitals that share one such state evenly count as one. The plane waves reach 430 eV, with the PAW files Cl_GW, Ga_d_GW and N_GW. Levels are from the doped cell's valence edge, and their ranges are over the k-points that were run. The dopant's own are the states with over a quarter of their weight on it, within the energies that were looked at. For these levels, an edge that isn't well defined is taken as the undoped cell's, aligned by the potential at the cores, or, in a cell with no free carriers or partly filled band, as its lowest empty level, if that is higher.", "known_error": "Which of a dopant's carriers are bound, and its own levels, weren't checked against measurements, and one dopant in a cell can't be a mixture of charge states. Mo on 6.25% of In₂O₃'s In sites has no free electrons here in HSE06, though measured Mo-doped films have 2 to 5×10²⁰ cm⁻³. In our tests on F in ZnO and Al in Si, a cutoff of 620 eV with finer grids moved the meta-GGAs' change of gap, Fermi level and mass by at most 1%. For Al in 54 atoms of Si, a finer k-mesh moved HSE06's by 3%, 1% and under 1%. The array's shape matters. For 147 dopants in two shapes of cell, scaled to one concentration, r²SCAN's change of gap differed by a median of 0.012 eV (28% of it), and for one in ten by over 0.04 eV, or more than its own size. ", "HSE06, a screened hybrid": {"k_mesh": "3×3×3, through Γ", "spin": "It was run without spin.", "outcome": "It gives no free carriers.", "undoped_gap_eV": 3.199, "conduction_edge": {"note": "It isn't well defined, since the dopant spreads its weight over levels that lie well apart.", "split_between": [{"shift_eV": -1.507, "weight_percent": 32}, {"shift_eV": 0.425, "weight_percent": 64}]}, "valence_edge": {"shift_eV": -0.185, "weight_kept_percent": 93, "on_the_dopant_percent": 2.4}, "gap_between_the_cell's_filled_and_empty_bands_at_the_k_points_run_eV": 0.735, "conduction_band_at_the_level_that_one_electron_for_each_dopant_would_reach": {"slope_over_the_undoped_band's": 0.96, "with_only_the_seven_nearest_put_down_to_the_array": 0.92, "with_the_array's_own_slowing": 0.87, "weight_kept_percent": 81, "on_the_dopant_percent": 3.7, "mostly_in_its_shell": "s", "on_the_replaced_atom_when_undoped_percent": 4.1}, "impurity_bands_in_the_gap": [{"range_at_its_few_k_points_eV": [1.88, 3.07], "on_the_dopant_percent": 1, "on_its_neighbours_percent": 45, "can_hold_electrons": 2}], "energies_looked_at_eV": [-1.1, 7.3], "notes": ["Its k-mesh is too coarse to give a wide band's mean level or filling, and may part one such band into several entries."]}, "r²SCAN, a meta-GGA": {"k_mesh": "6×6×6, shifted off Γ", "spin": "It was run without spin.", "outcome": "The dopant mixes so strongly with the host's conduction band that its electrons are neither clearly free nor clearly bound, so they are given no number, Fermi level or mass.", "undoped_gap_eV": 2.327, "conduction_edge": {"note": "It isn't well defined, since the dopant spreads its weight over levels that lie well apart.", "split_between": [{"shift_eV": -0.91, "weight_percent": 43}, {"shift_eV": 0.518, "weight_percent": 52}]}, "valence_edge": {"shift_eV": -0.166, "weight_kept_percent": 93, "on_the_dopant_percent": 2.2}, "gap_between_the_cell's_filled_and_empty_bands_at_the_k_points_run_eV": 0.197}, "TASK, a meta-GGA made for band gaps": {"k_mesh": "6×6×6, shifted off Γ", "spin": "It was run without spin.", "outcome": "It gives no free carriers.", "undoped_gap_eV": 2.987, "conduction_edge": {"note": "It isn't well defined, since the dopant spreads its weight over levels that lie well apart.", "split_between": [{"shift_eV": -1.318, "weight_percent": 35}, {"shift_eV": 0.503, "weight_percent": 60}]}, "valence_edge": {"shift_eV": -0.172, "weight_kept_percent": 93, "on_the_dopant_percent": 1.9}, "gap_between_the_cell's_filled_and_empty_bands_at_the_k_points_run_eV": 0.641, "impurity_bands_in_the_gap": [{"mean_eV": 2.68, "range_eV": [1.84, 3.02], "filled_percent": 100, "on_the_dopant_percent": 1, "on_its_neighbours_percent": 44, "can_hold_electrons": 2}], "energies_looked_at_eV": [-1.1, 7.2]}, "LAK, a meta-GGA made for gaps and bonding": {"k_mesh": "6×6×6, shifted off Γ", "spin": "It was run without spin.", "outcome": "It gives no free carriers.", "undoped_gap_eV": 2.704, "conduction_edge": {"note": "It isn't well defined, since the dopant spreads its weight over levels that lie well apart.", "split_between": [{"shift_eV": -1.132, "weight_percent": 37}, {"shift_eV": 0.483, "weight_percent": 58}]}, "valence_edge": {"shift_eV": -0.164, "weight_kept_percent": 93, "on_the_dopant_percent": 2.0}, "gap_between_the_cell's_filled_and_empty_bands_at_the_k_points_run_eV": 0.454, "impurity_bands_in_the_gap": [{"mean_eV": 2.57, "range_eV": [1.74, 2.9], "filled_percent": 100, "on_the_dopant_percent": 1, "on_its_neighbours_percent": 45, "can_hold_electrons": 2}], "energies_looked_at_eV": [-1.2, 6.9]}, "agreement": "The methods that give one agree on the number of free carriers."}, "run_times": ["PBEsol relaxation of a doped cell in VASP, 12 runs (32 to 72 atoms): 73 to 535 s each on 8 vCPUs (AMD EPYC, Intel Xeon).", "r²SCAN relaxation of a doped cell in VASP, 4 runs (32 to 72 atoms): 982 to 4,231 s each on 32 vCPUs (AMD EPYC, Intel Xeon).", "r²SCAN relaxation of a doped cell in VASP, 5 runs (32 atoms): 694 to 2,374 s each on 16 vCPUs (AMD EPYC).", "r²SCAN bands of the doped cell in VASP (32 atoms): 624 s on 16 vCPUs (AMD EPYC).", "r²SCAN stress of the doped cell in VASP (32 atoms): 799 s on 16 vCPUs (AMD EPYC).", "r²SCAN stress of the undoped cell in VASP (32 atoms): 796 s on 16 vCPUs (AMD EPYC).", "r²SCAN bands of the undoped cell in VASP (32 atoms): 306 s on 16 vCPUs (AMD EPYC).", "TASK bands of the doped cell in VASP (32 atoms): 641 s on 16 vCPUs (AMD EPYC).", "TASK bands of the undoped cell in VASP (32 atoms): 680 s on 16 vCPUs (AMD EPYC).", "LAK bands of the doped cell in VASP (32 atoms): 421 s on 16 vCPUs (AMD EPYC).", "LAK bands of the undoped cell in VASP (32 atoms): 426 s on 16 vCPUs (Intel Xeon).", "HSE06 bands of the doped cell in VASP (32 atoms): 2,416 s on 32 vCPUs (AMD EPYC).", "HSE06 bands of the undoped cell in VASP (32 atoms): 2,737 s on 32 vCPUs (AMD EPYC)."]}